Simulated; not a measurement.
{"formula": "WO(PO4)", "space_group": "Pna2_1", "property": "Bader charges", "method": {"name": "r²SCAN+U (U = 3 eV on W), with Bader's analysis of the density", "program": "our DFT code", "known_error": "In our tests on over 100 crystals, our DFT code's and VASP's mean charges of an element differed by 0.01 e in the median, and by about 0.3 e at most, in perchlorates, where our DFT code's match a calculation with all the electrons."}, "notes": ["Sites are numbered by element in the order of the structure's list, and are given only where an element's atoms differ by 0.05 e or more.", "A Bader charge is not an oxidation state: in a salt it's usually smaller, and in an alloy it also counts how the atoms share the space.", "Our own script averages the atoms' charges, and gives any maximum of the density on a bond between two like atoms of a non-metal or metalloid to those atoms.", "The values leave out spin–orbit coupling.", "The remaining notes are on the crystal's structure and ground state.", "A real form can lie above another if it is made at high pressure or temperature. DFT can also misrank two forms, as r²SCAN puts rutile above anatase, and hcp Co above bcc.", "The gap in r²SCAN+U may be too narrow, but a U on Mo or W can also open a gap in a crystal that is really a metal.", "The magnetic orders were compared without spin–orbit coupling, which is strong on W, and can change which is lowest.", "r²SCAN+U can choose the wrong magnetic order, or give one to a crystal that really has none.", "A U can give moments to a compound with one d electron that really has none, as it does the metal SrVO₃, and VO₂, whose ions really pair."], "structure": {"cell": {"a": 11.3, "b": 6.602, "c": 5.256}, "sites": [["W", "4a", 0.0614, 0.1677, 0], ["P", "4a", 0.1558, 0.47, 0.4924], ["O", "4a", 0.0074, 0.0213, 0.3054], ["O", "4a", 0.0868, 0.667, 0.5157], ["O", "4a", 0.1189, 0.3218, 0.7006], ["O", "4a", 0.1328, 0.371, 0.232], ["O", "4a", 0.213, 0.0133, 1.0199]], "relaxed_in": "r²SCAN+U (U = 3 eV on W)", "starting_structure": "a measured one from the Crystallography Open Database"}, "values": {"mean_charges_e": {"W": 3.03, "P": 3.94, "O": -1.39}, "charges_of_unlike_sites_e": {"O1": -1.07, "O2": -1.48, "O3": -1.47, "O4": -1.46, "O5": -1.48}, "mean_basin_volumes_Å3": {"W": 9.7, "P": 2.7, "O": 16.0}}, "ground_state": {"method": "r²SCAN+U", "program": "our DFT code", "energy_above_hull_meV_per_atom": 6, "magnetic_order": "ferromagnetic"}, "notes_on_the_results": {"notes": ["The basins leave out 6% of the cell, where the density is under 0.001 electrons per bohr³.", "The remaining notes are on the crystal's structure and ground state.", "The crystal lies 6 meV per atom above another structure of this formula, one from the Materials Project in space group P2_12_12_1."]}, "run_times": {"this_property": ["Our DFT code, r²SCAN+U single point with Bader charges (28 atoms, 144 k-points, spin-polarised): 2.0 min on 16 vCPUs (AMD EPYC)."]}}